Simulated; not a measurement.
{"formula": "C11H15N5O6", "space_group": "P2_1", "property": "relaxed structure and formation energy", "method": {"name": "r²SCAN+rVV10", "program": "dft", "known_error": "On molecular and organic crystals with hydrogen in our tests, none with a Hubbard U, it put 14 formation energies 0.1 eV per atom below their measured enthalpies, and made volumes 5% too small, on average. Its competing phases and elements may have used any of our builds. Put on one zero, their energies agreed within 0.13 meV per atom in nine of ten, but about one magnetic run in fifty ended in another state."}, "notes": ["The hull is built from a list of measured and predicted phases of these elements, in the same method. Most of those were relaxed by a learned potential and then loosely by DFT, which in a few left the potential's cell as it was.", "The formation energy leaves out zero-point energy, which matters with so much hydrogen, and in our tests those of compounds rich in N–H bonds lay 0.06 to 0.19 eV per atom below their measured enthalpies.", "The cohesive energy is relative to free atoms, and not to free molecules.", "An organic compound can lie far above the hull and still keep, since its bonds change only over high barriers.", "The groups are judged by their atoms' distances, and leave out bonds to metals.", "A label such as C1 counts that element's sites, in the structure's order.", "The formation energy is relative to graphite, H₂ molecules, O₂ molecules and N₂ molecules.", "Our list of phases has no other structure of this formula, so none was compared.", "In a crystal of molecules, the gap in r²SCAN+rVV10 was typically 35 to 45% narrower than by G₀W₀ in our tests."], "structure": {"cell": {"a": 4.638, "b": 7.373, "c": 18.569, "beta": 95.08}, "sites": [["C", "2a", 0.0103, 0, 0.3402], ["C", "2a", 0.011, 0.1425, 0.1618], ["C", "2a", 0.0515, 0.0691, 0.6572], ["C", "2a", 0.0794, 0.4159, 0.0956], ["C", "2a", 0.1462, 0.8712, 0.3969], ["C", "2a", 0.1658, 0.3068, 0.1553], ["C", "2a", 0.1834, 0.9587, 0.2762], ["C", "2a", 0.1954, 0.3776, 0.821], ["C", "2a", 0.1975, 0.703, 0.3515], ["C", "2a", 0.21, 0.6032, 0.8923], ["C", "2a", 0.2804, 0.7228, 0.9507], ["H", "2a", 0.0076, 0.8418, 0.4401], ["H", "2a", -0.0114, 0.472, 0.3003], ["H", "2a", 0.0217, 0.1422, 0.3561], ["H", "2a", 0.0955, 0.4131, 0.423], ["H", "2a", 0.1915, 0.5438, 0.091], ["H", "2a", 0.2161, 0.4635, 0.6729], ["H", "2a", 0.2543, 0.138, 0.6742], ["H", "2a", 0.2354, 0.2497, 0.7955], ["H", "2a", 0.38, 0.0384, 0.2768], ["H", "2a", 0.3922, 0.6325, 0.3742], ["H", "2a", 0.4012, 0.8557, 0.577], ["H", "2a", 0.3812, 0.0751, -0.0014], ["H", "2a", 0.43, 0.173, 0.4379], ["H", "2a", 0.4809, 0.8828, 0.4707], ["H", "2a", 0.4678, 0.2783, 0.9565], ["O", "2a", 0.0856, 0.9791, 0.5905], ["O", "2a", 0.251, 0.7708, 0.2809], ["O", "2a", 0.4162, 0.9468, 0.4253], ["O", "2a", 0.4245, 0.3125, 0.2666], ["O", "2a", 0.432, 0.3059, 0.4457], ["O", "2a", 0.4496, 0.9948, 0.8169], ["N", "2a", 0.0172, 0.9935, 0.2068], ["N", "2a", 0.1307, 0.8794, 0.9551], ["N", "2a", 0.335, 0.4384, 0.8804], ["N", "2a", 0.3926, 0.3746, 0.2041], ["N", "2a", 0.4916, 0.6882, 0.0018]], "relaxed_in": "r²SCAN+rVV10", "before_relaxation": {"source": "a measured one from the Crystallography Open Database", "space_group": "P2_1", "cell": {"a": 4.709, "b": 7.55, "c": 18.96, "beta": 95.98}, "sites": [["C", "2a", 0.002, 0, 0.3345], ["C", "2a", 0.0144, 0.1316, 0.1591], ["C", "2a", 0.033, 0.0747, 0.6579], ["C", "2a", 0.0695, 0.4011, 0.0962], ["C", "2a", 0.137, 0.8715, 0.3926], ["C", "2a", 0.159, 0.296, 0.1539], ["C", "2a", 0.177, 0.956, 0.2742], ["C", "2a", 0.18, 0.3771, 0.8251], ["C", "2a", 0.193, 0.7136, 0.3509], ["C", "2a", 0.1978, 0.5953, 0.8953], ["C", "2a", 0.2738, 0.7104, 0.9508], ["H", "2a", 0.0097, 0.8464, 0.4271], ["H", "2a", 0.0175, 0.4895, 0.3087], ["H", "2a", 0.0248, 0.1202, 0.3487], ["H", "2a", 0.0998, 0.4553, 0.4287], ["H", "2a", 0.1684, 0.5097, 0.0922], ["H", "2a", 0.1952, 0.4757, 0.6776], ["H", "2a", 0.2092, 0.1285, 0.6749], ["H", "2a", 0.218, 0.2667, 0.804], ["H", "2a", 0.3479, 0.0235, 0.2789], ["H", "2a", 0.3638, 0.66, 0.3721], ["H", "2a", 0.3637, 0.8386, 0.576], ["H", "2a", 0.4339, 0.0801, 0.0003], ["H", "2a", 0.4376, 0.1974, 0.4457], ["H", "2a", 0.4443, 0.9123, 0.4663], ["H", "2a", 0.486, 0.2652, 0.9638], ["O", "2a", 0.0633, 0.9895, 0.5934], ["O", "2a", 0.2437, 0.7734, 0.2796], ["O", "2a", 0.3913, 0.9547, 0.4234], ["O", "2a", 0.447, 0.2899, 0.2593], ["O", "2a", 0.4564, 0.3168, 0.445], ["O", "2a", 0.4783, 0.9886, 0.8144], ["N", "2a", 0.0208, 0.9881, 0.204], ["N", "2a", 0.1419, 0.8659, 0.9546], ["N", "2a", 0.3201, 0.4306, 0.8846], ["N", "2a", 0.3906, 0.3625, 0.2033], ["N", "2a", 0.4816, 0.6743, 0.0028]]}}, "values": {"formation_energy_eV_per_atom": -0.315, "energy_above_hull_meV_per_atom": 288, "cohesive_energy_eV_per_atom": 4.66, "band_gap_eV": 2.16, "gap_is_direct": true, "least_direct_gap_eV": 2.16, "density_g_per_cm3": 1.64, "volume_Å3_per_atom": 8.55, "magnetic_order": "none", "covalent_groups_of_non_metals_per_formula_unit": {"C11H13N5O5": 1, "H2O": 1}, "dimensions_of_bonding": 0, "is_polar": true, "nearest_neighbours_Å": {"H–O": 0.98, "H–N": 1.02, "C–H": 1.08, "O–N": 1.23, "C–N": 1.31, "C–O": 1.42}, "neighbours": {"C1": "2 H at 1.09 Å (109° apart) and 2 C at 1.51 and 1.52 Å (C–C–C 102°)", "C2, C6 and C10": "1 N at 1.37 to 1.42 Å and 2 C at 1.40 to 1.42 Å", "C3": "2 H at 1.09 Å (107° apart), 1 O at 1.43 Å and 1 C at 1.52 Å (O–C–C 111°)", "C4": "1 H at 1.08 Å, 1 N at 1.32 Å and 1 C at 1.40 Å (N–C–C 126°)", "C5 and C9": "1 H at 1.09 Å, 1 O at 1.43 to 1.44 Å and 2 C at 1.51 to 1.53 Å", "C7": "1 H at 1.08 Å, 1 O at 1.42 Å, 1 N at 1.46 Å and 1 C at 1.52 Å", "C8": "1 H at 1.08 Å and 2 N at 1.31 and 1.37 Å (N–C–N 113°)", "C11": "2 N at 1.33 and 1.35 Å and 1 C at 1.41 Å", "H1, H2, H3, H5, H6, H7, H8, H9 and H10": "1 C at 1.08 to 1.09 Å", "H4 and H11": "1 O at 0.98 to 0.99 Å, facing 1 O at 1.76 to 1.77 Å (O–H···O 162 to 177°)", "H12 and H15": "1 N at 1.02 to 1.03 Å, facing 1 N at 1.90 to 1.98 Å (N–H···N 156 to 172°)", "H13 and H14": "1 O at 0.99 Å, facing 1 O at 1.67 to 1.68 Å (O–H···O 170 to 178°)", "O1 and O3": "1 H at 0.98 to 0.99 Å and 1 C at 1.43 Å", "O2": "2 C at 1.42 and 1.44 Å (110° apart)", "O4 and O6": "1 N at 1.23 to 1.24 Å", "O5": "2 H at 0.99 Å (108° apart)", "N1": "3 C (1 at 1.37, 1 at 1.38 and 1 at 1.46 Å)", "N2 and N3": "2 C at 1.31 to 1.37 Å (105 to 119° apart)", "N4": "2 O at 1.23 and 1.24 Å (122° apart) and 1 C at 1.42 Å", "N5": "2 H at 1.02 and 1.03 Å (118° apart) and 1 C at 1.33 Å"}, "lowest_mixture_of_other_formulas": [{"formula": "NH4CH2O2N", "space_group": "Ibam", "share_of_atoms": 0.557, "formation_energy_eV_per_atom": -0.731, "structure_is_from": "the Materials Project"}, {"formula": "C", "share_of_atoms": 0.226}, {"formula": "NH4HCO3", "space_group": "Pccn", "share_of_atoms": 0.203, "formation_energy_eV_per_atom": -0.965, "structure_is_from": "the Materials Project"}, {"formula": "N2", "space_group": "P4_2/mnm", "share_of_atoms": 0.013, "formation_energy_eV_per_atom": -0.047, "structure_is_from": "the Materials Project"}], "energy_above_that_mixture_meV_per_atom": 288}, "measured": ["Measured at 293 K: a = 4.709 Å, b = 7.550 Å, c = 18.960 Å and β = 95.98° (Journal of the American Chemical Society, 2004; COD 4112823). The relaxed volume is 5.7% smaller. In the measured cell, the relaxed fractional coordinates put every atom but H within 0.23 Å of its measured place, and every H within 0.37 Å. A measured place of H is often rough, above all where it was found with X-rays, which hardly see H and put it too near the atom that it is bonded to. One N atom's 2 nearest O in the measured crystal lie at a mean of 1.20 Å, and in the relaxed one the same atoms lie at a mean of 1.24 Å. One C atom's nearest C in the measured crystal lies at 1.38 Å, and in the relaxed one those two lie 1.41 Å apart. Either the calculation or the measurement may be at fault, since published coordinates are often much less sure than the cell."], "notes_on_the_results": {"notes": ["DFT reaches this structure both by itself and after a learned potential has taken the relaxation's first steps. No distortion of lower symmetry was looked for, except any that an order of spins or orbitals brings, so the crystal may be unstable against one.", "Its volume ends 6% smaller than in the measured structure from which it began. The calculation leaves out thermal and zero-point expansion.", "The strongest bonds, judged by their lengths, form separate C₁₁H₁₃O₅N₅ and H₂O groups, and the shortest contact between those is H–O at 1.67 Å. Between atoms other than H it is O–O at 2.65 Å.", "No moments survive from a start with parallel spins.", "The band gap is direct, at the zone-boundary point k = (0.5, 0, 0). Here k is in the reciprocal axes of the conventional cell."]}, "run_times": {"relaxation_and_ground_state": ["The learned potential PET-MAD, first guess at the structure, which DFT may not use (74 atoms): 66 s on 4 vCPUs (AMD EPYC).", "r²SCAN+rVV10 single point, 2 runs (74 atoms, 18 k-points, spin-polarised): 20 to 22 s each on 16 vCPUs (AMD EPYC).", "r²SCAN+rVV10 relaxation, 5 runs (74 atoms): from 12 s (18 k-points, 2 steps) to 46 s (18 k-points, 14 steps) on 16 vCPUs (AMD EPYC), summing to 2.5 min.", "r²SCAN+rVV10 single point with band energies, 3 runs (74 atoms, 18 k-points): from 20 s (bands at 17 k-points) to 34 s (bands at 51 k-points) on 16 vCPUs (AMD EPYC), summing to 77 s.", "Together these used 75 vCPU-minutes."]}}